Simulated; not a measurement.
{"formula": "Zr6NbIr5", "space_group": "Cmmm", "property": "plasma frequency and Fermi velocity", "method": {"name": "r²SCAN", "program": "The DFT code and BoltzTraP2 26.3.1", "known_error": "In our tests on 28 metals, its plasma frequencies missed the measured ones by 13% in the median and were mostly too high, most of all in the magnets Fe and FeSn, at 1.7 and 2.6 times the measured."}, "notes": ["BoltzTraP2 interpolated the bands from 2800 irreducible k-points. The sums over the Fermi surface are at 300 K, without spin–orbit coupling. The plasma frequency is Drude's, unscreened. All electrons are taken to have one mean free path λ, which isn't calculated. Correlations that make electrons heavier are left out."], "structure": {"cell": {"a": 4.63, "b": 13.898, "c": 6.721}, "sites": [["Zr", "4k", 0, 0, 0.2519], ["Zr", "8n", 0, 0.3328, 0.2505], ["Nb", "2b", 0.5, 0, 0], ["Ir", "2c", 0.5, 0, 0.5], ["Ir", "4i", 0, 0.1682, 0], ["Ir", "4j", 0, 0.1682, 0.5]], "relaxed_in": "r²SCAN", "starting_structure": "a calculated one from the Alexandria database"}, "values": {"plasma_frequency_eV": 4.24, "rms_fermi_velocity_1e5_m_per_s": 5.09, "resistivity_times_mean_free_path_1e-16_ohm_m2": 14.4, "lowest_plasma_frequency_eV": 3.91, "highest_plasma_frequency_eV": 4.8, "resistivity_times_mean_free_path_along_best_axis_1e-16_ohm_m2": 11.6, "resistivity_times_mean_free_path_along_worst_axis_1e-16_ohm_m2": 16.4}, "ground_state": {"method": "r²SCAN", "program": "dft", "energy_above_hull_meV_per_atom": 70, "magnetic_order": "none"}, "notes_on_the_results": {"notes": ["The plasma frequency is 4.80 eV along c, 3.95 along b and 3.91 along a, with a root mean square of 4.24. On their own k-mesh, these sums have 0.48 states per eV and atom at the Fermi level.", "The resistivity times λ is 11.6 × 10⁻¹⁶ Ω m² along c, 16.3 along a and 16.4 along b, with a harmonic mean of 14.4."]}, "run_times": {"this_property": ["r²SCAN single point with band energies, 12 runs (12 atoms, 192 k-points): from 11 s (bands at 70 k-points) to 33 s (bands at 933 k-points) on 16 vCPUs, summing to 4.1 min.", "BoltzTraP2, band interpolation and Boltzmann transport, 5 runs (12 atoms): from 4 s (8 bands, 70 irreducible k-points) to 60 s (9 bands, 2,800 irreducible k-points) on 4 vCPUs (Intel Xeon), summing to 89 s.", "Together these used 72 vCPU-minutes."]}}